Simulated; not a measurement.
{"formula": "Sr10CuFe4O20", "space_group": "I4/m", "property": "plasma frequency and Fermi velocity", "method": {"name": "r²SCAN+U (U = 3 eV on Cu and 2.5 eV on Fe)", "program": "The DFT code and BoltzTraP2 26.3.1", "known_error": "In our tests on 28 metals, its plasma frequencies missed the measured ones by 13% in the median and were mostly too high, most of all in the magnets Fe and FeSn, at 1.7 and 2.6 times the measured."}, "notes": ["BoltzTraP2 interpolated the bands from 456 irreducible k-points. The sums over the Fermi surface are at 300 K, without spin–orbit coupling. The plasma frequency is Drude's, unscreened. All electrons are taken to have one mean free path λ, which isn't calculated. Correlations that make electrons heavier are left out.", "These figures depend on the U, and this method can leave a real Mott insulator metallic.", "These are the figures of the magnetic order that is given, and can change much with that order.", "The remaining notes are on the crystal's structure and ground state.", "r²SCAN+U can choose the wrong magnetic order, or give one to a crystal that really has none."], "caution": "The crystal's structure or ground state is in some doubt; see the notes after the results.", "values": {"plasma_frequency_eV": 2.01, "rms_fermi_velocity_1e5_m_per_s": 5.72, "resistivity_times_mean_free_path_1e-16_ohm_m2": 73.2, "lowest_plasma_frequency_eV": 0.42, "highest_plasma_frequency_eV": 2.45, "resistivity_times_mean_free_path_along_best_axis_1e-16_ohm_m2": 50.0, "resistivity_times_mean_free_path_along_worst_axis_1e-16_ohm_m2": null, "spin_polarisation_of_current_percent": 100}, "structure": {"cell": {"a": 8.614, "c": 12.387}, "sites": [["Sr", "4e", 0, 0, 0.3578], ["Sr", "16i", 0.0975, 0.2947, 0.1423], ["Cu", "2a", 0, 0, 0], ["Fe", "8h", 0.1995, 0.6002, 0], ["O", "4c", 0, 0.5, 0], ["O", "4e", 0, 0, 0.1628], ["O", "8h", 0.1041, 0.7926, 0], ["O", "8h", 0.2997, 0.4002, 0], ["O", "16i", 0.0978, 0.2999, 0.3451]], "relaxed_in": "r²SCAN+U (U = 3 eV on Cu and 2.5 eV on Fe)", "starting_structure": "a guess, made by putting other elements into another crystal's structure, and relaxing or resizing it with learned potentials"}, "ground_state": {"method": "r²SCAN+U", "program": "dft", "energy_above_hull_meV_per_atom": 3, "magnetic_order": "ferrimagnetic", "kind_of_order_is_decided_in_this_method": false}, "notes_on_the_results": {"notes": ["The plasma frequency is 2.45 eV in the ab plane and 0.42 along c, with a root mean square of 2.01.", "The resistivity times λ is 50.0 × 10⁻¹⁶ Ω m² in the ab plane and 1000 along c, with a harmonic mean of 73.2. A product of over 999 isn't given as a value, since it is only rough, and the k-mesh's noise can make it far too low.", "The mean plasma frequency is 2.01 eV for the majority spin and 0.00 eV for the minority spin, which add in squares. In these sums the two spins have 0.06 and 0.00 states per eV and atom. With one relaxation time, the current's spin polarisation is 100%, in favour of the majority spin.", "The remaining notes are on the crystal's structure and ground state.", "The magnetic order is undecided, since the lowest states are too close to rank with confidence.", "The Cu ions lie on a symmetry axis and, by a rough count from the net moment, may have their d level partly filled, and no run started from a Jahn–Teller distortion that alternates from ion to ion. So r²SCAN+U could have missed a gap that needs such a distortion, or an order of the orbitals or charges.", "The crystal comes out as a metal with its U, which suits insulators: a U favours moments, and an order of charges or orbitals that would open a gap can be missed."]}, "run_times": {"this_property": ["r²SCAN+U single point with band energies, 11 runs (35 atoms, 200 k-points, spin-polarised): from 60 s (bands at 34 k-points) to 4.3 min (bands at 160 k-points) on 16 vCPUs (Intel Xeon), summing to 28 min.", "BoltzTraP2, band interpolation and Boltzmann transport, 4 runs (35 atoms, 6 bands): from 2 s (34 irreducible k-points) to 3 s (456 irreducible k-points) on 4 vCPUs (AMD EPYC), summing to 9 s.", "Together these used 7.5 vCPU-hours."]}}